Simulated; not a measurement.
{"formula": "TiNi5P", "space_group": "P4/mmm", "property": "plasma frequency and Fermi velocity", "method": {"name": "r²SCAN", "program": "The DFT code and BoltzTraP2 26.3.1", "known_error": "In our tests on 28 metals, its plasma frequencies missed the measured ones by 13% in the median and were mostly too high, most of all in the magnets Fe and FeSn, at 1.7 and 2.6 times the measured."}, "notes": ["BoltzTraP2 interpolated the bands from 224 irreducible k-points. The sums over the Fermi surface are at 300 K, without spin–orbit coupling. The plasma frequency is Drude's, unscreened. All electrons are taken to have one mean free path λ, which isn't calculated. Correlations that make electrons heavier are left out."], "structure": {"cell": {"a": 3.599, "c": 6.241}, "sites": [["Ti", "1a", 0, 0, 0], ["Ni", "1c", 0.5, 0.5, 0], ["Ni", "4i", 0, 0.5, 0.2889], ["P", "1d", 0.5, 0.5, 0.5]], "relaxed_in": "r²SCAN", "starting_structure": "a calculated one from the Alexandria database"}, "values": {"plasma_frequency_eV": 2.69, "rms_fermi_velocity_1e5_m_per_s": 2.6, "resistivity_times_mean_free_path_1e-16_ohm_m2": 21.0, "lowest_plasma_frequency_eV": 2.53, "highest_plasma_frequency_eV": 2.77, "resistivity_times_mean_free_path_along_best_axis_1e-16_ohm_m2": 17.5, "resistivity_times_mean_free_path_along_worst_axis_1e-16_ohm_m2": 35.4}, "ground_state": {"method": "r²SCAN", "program": "dft", "energy_above_hull_meV_per_atom": 30, "magnetic_order": "none"}, "notes_on_the_results": {"notes": ["The plasma frequency is 2.77 eV in the ab plane and 2.53 along c, with a root mean square of 2.69. On their own k-mesh, these sums have 0.48 states per eV and atom at the Fermi level.", "The resistivity times λ is 17.5 × 10⁻¹⁶ Ω m² in the ab plane and 35.4 along c, with a harmonic mean of 21.0."]}, "run_times": {"this_property": ["r²SCAN single point with band energies, 3 runs (7 atoms, 512 k-points): from 12 s (bands at 105 k-points) to 24 s (bands at 320 k-points) on 4 vCPUs (AMD EPYC), summing to 53 s.", "BoltzTraP2, band interpolation and Boltzmann transport, 2 runs (7 atoms, 5 bands): 4 s (105 irreducible k-points) and 4 s (224 irreducible k-points) on 4 vCPUs (AMD EPYC).", "Together these used 4.1 vCPU-minutes."]}}